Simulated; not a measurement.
{"material": "amorphous SiO₂/largely crystalline HfO₂ with an oxide layer of 50% Ba and 50% Sr", "family": "dipole layers between amorphous silica and largely crystalline hafnia", "design": {"dopant": "Ba", "codopant": "Sr", "share": 50}, "added_cations_1e14_per_cm2": {"Ba": 3.63, "Sr": 3.63}, "method": "Learned potentials made this structure. NEP89 quenched the two films, and PET-MAD relaxed them, and then, with every mass set to 25 u, melted the middle of the stack at 5000 K, held it at 3200 K for 4.5 ps, cooled it to 1400 K in 9 ps and then to 100 K, and relaxed it. r²SCAN at 500 eV (PAW, Γ point, dipole correction) then relaxed it for up to 12 steps, towards 0.12 eV/Å. Atoms tagged 0 stayed where the potentials put them, and those tagged 2 moved as one body. The undoped stacks' and crystalline oxides' values were calculated beforehand in the DFT code, with the same PAW files. A threshold shift is the vacuum step of a blank, which is the same stack with a layer of HfO₂, less this stack's.", "check_against_measurements": "This method missed its check: for six elements, differences between mean shifts were 0.32 V off, where 0.25 was allowed and predicting no change gives 0.44. That supports a large change's direction, and not its size. The other quantities are unchecked. No measured shift was compared for Ba. Measured with Sr alone, in other stacks: the most negative of five caps of unknown dose (Kirsch et al., Applied Physics Letters, 2008), whose shifts were 0.25 to 0.6 V in size (Sivasubramani et al., VLSI Symposium 2007).", "limits": "There is no silicon channel, gate metal or fixed charge, and the layer was put at the interface by hand. The potentials have no explicit long-range electrostatics. PET-MAD's energies favour large dipoles more than r²SCAN's do, so it probably exaggerates differences between layers. The slab's free faces can set its gap. The melt's height is fixed by an assumed volume for each oxide, which the added thickness mostly repeats.", "note": "This is one small glass. Its step scatters from glass to glass by 0.6 to 1.2 V, depending on the layer, so only the mean of many is a prediction. A state's shares are as the DFT code divides it among the atoms, and another division would give other shares.", "zero_of_the_shifts": "The blank only adds HfO₂ to HfO₂, which should shift nothing, yet its vacuum step lies 0.26 ± 0.05 V from that of the stack with no layer, for an unknown cause. So the zero of these shifts is unsure by about that much, and those from the blank were mostly more negative than the measured ones.", "threshold_shift_of_all_cells_V": {"mean": -1.174, "standard_error": 0.09, "cells": 127, "mean_from_the_stack_with_no_layer": -0.912}, "r2SCAN": {"vacuum_step_hafnia_less_silica_eV": 0.947, "slab_gap_eV": 3.211, "highest_filled_state_shares": {"O": 0.96, "Si": 0.0, "Hf": 0.04, "Ba": 0.0, "Sr": 0.0}, "lowest_empty_state_shares": {"O": 0.7, "Si": 0.22, "Hf": 0.01, "Ba": 0.05, "Sr": 0.02}, "threshold_shift_V": -2.362, "largest_force_left_eV_per_angstrom": 0.109, "dopants": {"Ba": {"effective_coordination_number": 4.5, "oxygen_bond_angstrom": 2.649, "share_of_its_oxygens_on_Si": 0.5, "share_of_its_oxygens_on_Hf": 0.55}, "Sr": {"effective_coordination_number": 5.55, "oxygen_bond_angstrom": 2.602, "share_of_its_oxygens_on_Si": 0.4, "share_of_its_oxygens_on_Hf": 0.65}}, "Si_O_Si_bridges": 44, "oxygens_on_one_Si": 8, "O_O_bonds": 0}, "structure_from_the_learned_potentials": {"cell_angstrom": [10.5, 10.5, 29.0], "elements": "O O O O O Si Si O Si Si Si O Si Si O O O Si O Si Si O O Si Si Si O O O O O Si O O O O O O O O Si O O O Si O O O O O O O O Si O O O Si Si O Si Si Si O Si O Si O O O O O Hf O O O Hf O Hf O O O O O O O Hf O O O Hf Hf O O O O Hf O O O O O O Hf Hf O Hf O Hf O O Hf O O Hf Hf O O Hf O Hf O Hf O Hf O Hf O O Hf O Hf O O Hf O O O O O O O Hf Hf Ba O Sr Ba O Sr O Sr O O Ba Sr O Ba O O", "tags": "1010110000001111001011010011000100110011101000010101110010110100101101102112222212121122122122212121111111122221112221122112111222121212212112111111111111111111", "positions_angstrom": [[8.03, 5.992, 12.081], [6.463, 9.793, 5.125], [2.1, 4.174, 12.651], [7.145, 3.904, 5.506], [5.744, 4.622, 12.335], [9.373, 0.872, 8.888], [5.062, 9.721, 5.963], [4.737, 3.018, 6.049], [2.286, 0.317, 6.043], [1.471, 7.931, 7.312], [6.609, 5.971, 8.398], [3.157, 4.156, 7.779], [1.717, 5.422, 11.793], [9.144, 4.961, 11.558], [1.384, 8.262, 8.928], [4.736, 4.3, 14.905], [5.326, 6.929, 8.024], [5.747, 4.28, 6.241], [4.66, 2.282, 13.168], [3.699, 2.698, 7.239], [1.284, 9.666, 9.755], [2.423, 2.705, 9.876], [3.79, 0.089, 5.407], [5.466, 3.664, 13.669], [8.681, 3.822, 6.074], [6.807, 9.943, 8.392], [10.275, 10.266, 9.726], [5.575, 10.204, 12.831], [4.597, 8.189, 5.853], [6.177, 4.528, 7.792], [0.676, 4.201, 8.418], [3.48, 1.47, 9.624], [8.748, 3.639, 7.694], [8.982, 10.395, 5.186], [10.396, 8.578, 13.082], [6.455, 5.918, 10.026], [1.889, 9.407, 6.754], [8.011, 6.479, 7.678], [9.807, 2.258, 9.64], [7.771, 0.738, 8.848], [2.157, 4.144, 9.09], [4.516, 2.015, 8.458], [7.007, 3.001, 13.98], [9.978, 0.842, 7.402], [9.97, 1.032, 5.786], [5.452, 10.163, 7.502], [8.366, 7.775, 5.363], [2.498, 0.174, 9.284], [2.732, 6.909, 7.06], [2.206, 8.976, 13.899], [0.962, 0.732, 5.179], [2.156, 6.961, 12.215], [4.298, 0.989, 10.912], [1.429, 8.378, 12.624], [9.45, 2.54, 5.427], [2.49, 1.681, 6.916], [5.775, 7.303, 12.229], [7.912, 9.303, 5.704], [5.346, 1.144, 12.192], [6.518, 9.157, 9.725], [9.066, 6.73, 6.418], [6.43, 5.954, 11.697], [4.341, 6.862, 6.714], [4.889, 5.607, 5.809], [7.893, 2.319, 12.758], [9.337, 5.275, 5.736], [9.714, 3.728, 8.941], [6.762, 1.823, 11.669], [0.046, 7.358, 6.748], [2.284, 5.315, 10.203], [9.036, 4.761, 9.956], [7.828, 9.237, 7.338], [9.67, 9.422, 22.335], [1.871, 5.957, 19.14], [9.498, 2.332, 20.23], [0.283, 0.673, 22.055], [7.002, 7.672, 23.426], [5.851, 2.422, 23.865], [4.411, 2.42, 22.346], [3.042, 9.414, 23.808], [6.108, 9.643, 16.264], [0.598, 5.923, 23.871], [1.226, 3.515, 17.208], [5.851, 5.926, 23.865], [6.968, 2.544, 19.935], [8.905, 9.586, 15.239], [7.003, 4.173, 23.431], [3.041, 5.917, 23.819], [6.601, 7.791, 18.044], [0.284, 4.171, 22.058], [9.668, 2.423, 22.338], [3.03, 7.568, 19.648], [3.005, 0.671, 21.86], [5.531, 4.17, 22.049], [3.042, 2.413, 23.824], [6.922, 9.344, 19.941], [9.669, 5.923, 22.334], [4.153, 2.361, 20.264], [0.599, 2.42, 23.875], [9.22, 3.843, 18.072], [9.321, 0.708, 18.068], [4.092, 0.777, 18.122], [7.004, 7.054, 15.299], [8.046, 0.64, 19.766], [7.678, 8.421, 16.415], [4.026, 3.857, 18.109], [0.432, 9.66, 14.97], [5.532, 7.669, 22.04], [4.414, 5.919, 22.345], [3.008, 7.658, 21.859], [8.29, 2.426, 23.803], [7.94, 7.499, 19.655], [6.989, 5.68, 19.307], [4.155, 5.905, 20.265], [1.751, 7.668, 23.444], [1.749, 4.168, 23.451], [8.259, 4.172, 21.846], [9.135, 7.995, 18.01], [5.47, 2.345, 18.599], [8.258, 0.677, 21.846], [6.999, 0.673, 23.428], [9.372, 5.953, 20.204], [2.787, 0.691, 19.69], [8.29, 9.423, 23.796], [2.924, 4.276, 19.692], [1.69, 2.599, 19.823], [0.135, 9.546, 18.437], [3.006, 4.16, 21.867], [0.6, 9.42, 23.872], [4.416, 9.419, 22.337], [1.69, 9.171, 19.642], [1.751, 0.668, 23.446], [1.358, 0.705, 18.172], [0.287, 7.673, 22.05], [8.217, 4.208, 19.745], [5.851, 9.422, 23.858], [8.291, 5.926, 23.798], [4.189, 9.498, 20.162], [8.261, 7.67, 21.843], [9.479, 9.535, 20.176], [6.644, 0.662, 18.267], [5.529, 0.672, 22.044], [0.182, 2.4, 18.468], [5.428, 9.445, 18.427], [4.675, 8.277, 14.586], [6.405, 3.152, 17.103], [5.704, 5.47, 17.085], [4.38, 8.325, 10.405], [3.972, 7.995, 17.972], [2.978, 2.477, 16.123], [8.951, 3.487, 12.226], [7.932, 9.164, 12.781], [8.79, 1.092, 13.212], [1.066, 0.979, 14.876], [0.893, 1.957, 12.554], [7.692, 1.428, 16.108], [0.816, 8.77, 16.659], [0.189, 5.825, 17.311], [1.696, 9.348, 11.294], [0.085, 5.585, 11.81]]}, "structure_after_r2SCAN": {"cell_angstrom": [10.5, 10.5, 29.0], "elements": "O O O O O Si Si O Si Si Si O Si Si O O O Si O Si Si O O Si Si Si O O O O O Si O O O O O O O O Si O O O Si O O O O O O O O Si O O O Si Si O Si Si Si O Si O Si O O O O O Hf O O O Hf O Hf O O O O O O O Hf O O O Hf Hf O O O O Hf O O O O O O Hf Hf O Hf O Hf O O Hf O O Hf Hf O O Hf O Hf O Hf O Hf O Hf O O Hf O Hf O O Hf O O O O O O O Hf Hf Ba O Sr Ba O Sr O Sr O O Ba Sr O Ba O O", "tags": "1010110000001111001011010011000100110011101000010101110010110100101101102112222212121122122122212121111111122221112221122112111222121212212112111111111111111111", "positions_angstrom": [[8.134, 6.014, 12.055], [6.463, 9.793, 5.125], [2.301, 4.211, 12.643], [7.145, 3.904, 5.506], [5.861, 4.595, 12.24], [9.372, 0.875, 8.892], [5.062, 9.721, 5.963], [4.737, 3.018, 6.049], [2.286, 0.317, 6.043], [1.471, 7.931, 7.312], [6.609, 5.971, 8.398], [3.157, 4.156, 7.779], [1.833, 5.413, 11.767], [9.234, 4.968, 11.542], [1.37, 8.271, 8.911], [4.938, 4.433, 14.832], [5.326, 6.929, 8.024], [5.747, 4.28, 6.241], [4.799, 2.297, 13.216], [3.699, 2.698, 7.239], [1.3, 9.676, 9.732], [2.416, 2.704, 9.863], [3.79, 0.089, 5.407], [5.627, 3.71, 13.622], [8.681, 3.822, 6.074], [6.807, 9.943, 8.392], [10.292, 10.277, 9.704], [5.624, 10.187, 12.756], [4.597, 8.189, 5.853], [6.177, 4.528, 7.792], [0.676, 4.201, 8.418], [3.491, 1.483, 9.638], [8.748, 3.639, 7.694], [8.982, 10.395, 5.186], [10.568, 8.478, 13.127], [6.526, 5.933, 10.014], [1.889, 9.407, 6.754], [8.011, 6.479, 7.678], [9.795, 2.268, 9.631], [7.769, 0.748, 8.822], [2.159, 4.14, 9.077], [4.516, 2.015, 8.458], [7.153, 3.063, 13.916], [9.978, 0.842, 7.402], [9.97, 1.032, 5.786], [5.452, 10.163, 7.502], [8.366, 7.775, 5.363], [2.529, 0.18, 9.283], [2.732, 6.909, 7.06], [2.463, 8.982, 13.739], [0.962, 0.732, 5.179], [2.272, 6.953, 12.126], [4.325, 1.061, 10.936], [1.563, 8.352, 12.571], [9.45, 2.54, 5.427], [2.49, 1.681, 6.916], [5.881, 7.28, 12.277], [7.912, 9.303, 5.704], [5.428, 1.161, 12.194], [6.557, 9.141, 9.709], [9.066, 6.73, 6.418], [6.528, 5.962, 11.678], [4.341, 6.862, 6.714], [4.889, 5.607, 5.809], [7.987, 2.316, 12.708], [9.337, 5.275, 5.736], [9.718, 3.736, 8.938], [6.838, 1.821, 11.643], [0.046, 7.358, 6.748], [2.32, 5.308, 10.166], [9.104, 4.815, 9.937], [7.828, 9.237, 7.338], [10.134, 9.403, 22.13], [2.321, 5.935, 18.926], [9.945, 2.316, 20.016], [0.747, 0.653, 21.851], [7.465, 7.653, 23.221], [6.314, 2.403, 23.66], [4.875, 2.401, 22.141], [3.506, 9.395, 23.603], [6.477, 9.647, 16.116], [1.062, 5.904, 23.666], [1.602, 3.472, 16.934], [6.315, 5.906, 23.66], [7.408, 2.538, 19.724], [9.267, 9.678, 15.217], [7.466, 4.154, 23.226], [3.505, 5.898, 23.614], [6.991, 7.738, 17.859], [0.747, 4.152, 21.854], [10.131, 2.404, 22.133], [3.472, 7.539, 19.448], [3.469, 0.652, 21.655], [5.994, 4.151, 21.844], [3.506, 2.394, 23.619], [7.372, 9.323, 19.73], [10.133, 5.904, 22.129], [4.592, 2.336, 20.055], [1.062, 2.401, 23.67], [9.631, 3.795, 17.852], [9.765, 0.682, 17.877], [4.523, 0.752, 17.923], [7.444, 7.265, 14.932], [8.497, 0.636, 19.576], [8.061, 8.438, 16.283], [4.43, 3.825, 17.925], [0.758, 9.661, 14.903], [5.996, 7.65, 21.835], [4.877, 5.899, 22.14], [3.472, 7.639, 21.655], [8.753, 2.407, 23.598], [8.38, 7.461, 19.475], [7.432, 5.642, 19.116], [4.618, 5.895, 20.035], [2.214, 7.649, 23.24], [2.212, 4.148, 23.246], [8.722, 4.153, 21.641], [9.544, 7.972, 17.819], [5.901, 2.32, 18.405], [8.722, 0.657, 21.641], [7.463, 0.654, 23.224], [9.826, 5.934, 19.969], [3.23, 0.681, 19.506], [8.753, 9.404, 23.591], [3.365, 4.268, 19.526], [2.13, 2.604, 19.592], [0.569, 9.512, 18.286], [3.47, 4.141, 21.662], [1.063, 9.401, 23.667], [4.879, 9.4, 22.132], [2.127, 9.116, 19.455], [2.214, 0.649, 23.242], [1.791, 0.663, 18.018], [0.75, 7.654, 21.846], [8.674, 4.182, 19.554], [6.314, 9.403, 23.654], [8.754, 5.907, 23.593], [4.628, 9.472, 19.951], [8.724, 7.651, 21.638], [9.917, 9.512, 19.98], [7.084, 0.652, 18.084], [5.992, 0.653, 21.839], [0.621, 2.371, 18.251], [5.866, 9.443, 18.271], [4.798, 8.265, 14.828], [6.781, 3.155, 16.89], [6.048, 5.452, 17.019], [4.47, 8.546, 10.704], [4.386, 7.985, 17.719], [3.425, 2.493, 15.961], [9.035, 3.477, 12.154], [8.029, 8.938, 12.988], [8.885, 1.116, 13.22], [1.359, 0.986, 14.777], [0.984, 2.049, 12.602], [8.167, 1.467, 15.964], [1.26, 8.711, 16.505], [0.594, 5.8, 17.122], [1.709, 9.35, 11.256], [0.198, 5.516, 11.834]]}, "run_times": ["melt and quench of 2 cells with the learned potential PET-MAD, 64 runs (160 atoms): 2,020 to 5,320 s each on 4 vCPUs (AMD EPYC, Intel Xeon).", "r²SCAN relaxation, 127 runs (160 atoms): 115 to 1,219 s each on 16 vCPUs (AMD EPYC, Intel Xeon).", "HSE06 single point, 4 runs (160 atoms): 393 to 486 s each on 16 vCPUs (AMD EPYC)."]}